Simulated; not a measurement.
{"formula": "C21H44LiN3Si2", "space_group": "P1", "property": "effective masses", "method": {"name": "r²SCAN+rVV10 without spin–orbit coupling or phonons, as the bare bands' conductivity masses, averaged over each edge's carriers at 300 K", "program": "The DFT code and BoltzTraP2 26.3.1"}, "notes": ["A carrier's mass is the harmonic mean over directions.", "The distance to the next band is the least at one k-point, among the states within 0.1 eV of the edge.", "A density-of-states mass gives the effective density of states at 300 K, and can lie under the conductivity mass where a band isn't parabolic.", "Values are capped at 50 mₑ. A heavier mass is only rough, and the interpolation's noise can make it far too light.", "Coordinates of k are in the reciprocal axes of the conventional cell.", "The remaining notes are on the crystal's structure and ground state.", "In a crystal of molecules, the gap in r²SCAN+rVV10 was typically 35 to 45% narrower than by G₀W₀ in our tests."], "caution": "Some of these results are doubtful; see the notes after them.", "structure": {"cell": {"a": 7.536, "b": 8.944, "c": 10.313, "alpha": 111.68, "beta": 106.43, "gamma": 97.82}, "sites": [["Li", "1a", -0.0009, 0.005, -0.0017], ["Si", "1a", 0.0099, 0.2351, 0.2902], ["Si", "1a", 0.1956, 0.9578, 0.2863], ["C", "1a", 0.0176, 0.787, 0.2864], ["C", "1a", 0.105, 0.3203, 0.8451], ["C", "1a", 0.1517, 0.8293, 0.7887], ["C", "1a", 0.2066, 0.4332, 0.425], ["C", "1a", 0.2563, 0.2974, 0.9652], ["C", "1a", 0.2898, 0.1256, 0.903], ["C", "1a", 0.3424, 0.8434, 0.1833], ["C", "1a", 0.363, 0.0802, 0.488], ["C", "1a", 0.4993, 0.6263, 0.8648], ["C", "1a", 0.598, 0.486, 0.8327], ["C", "1a", 0.6465, 0.7953, 0.9332], ["C", "1a", 0.6629, 0.8413, 0.716], ["C", "1a", 0.708, 0.5011, 0.7331], ["C", "1a", 0.7894, 0.8587, 0.6267], ["C", "1a", 0.8477, 0.6969, 0.5697], ["C", "1a", 0.8499, 0.2923, 0.1476], ["C", "1a", 0.8543, 0.6717, 0.806], ["C", "1a", 0.8629, 0.1954, 0.4011], ["C", "1a", 0.9245, 0.1745, 0.7704], ["C", "1a", 0.9705, 0.0075, 0.7118], ["C", "1a", 0.9711, 0.683, 0.708], ["N", "1a", 0.0924, 0.0739, 0.2073], ["N", "1a", 0.1099, 0.9924, 0.837], ["N", "1a", 0.7657, 0.8129, 0.8454], ["H", "1a", 0.0185, 0.5686, 0.6753], ["H", "1a", 0.0394, 0.0055, 0.6296], ["H", "1a", 0.0709, 0.4389, 0.894], ["H", "1a", 0.0909, 0.7201, 0.3451], ["H", "1a", 0.1502, 0.5388, 0.4728], ["H", "1a", 0.1626, 0.3267, 0.7601], ["H", "1a", 0.2098, 0.3114, 0.0596], ["H", "1a", 0.2325, 0.8192, 0.7128], ["H", "1a", 0.2453, 0.8232, 0.8882], ["H", "1a", 0.2495, 0.7409, 0.0755], ["H", "1a", 0.2985, 0.4687, 0.3699], ["H", "1a", 0.2973, 0.4132, 0.5172], ["H", "1a", 0.2893, 0.1504, 0.557], ["H", "1a", 0.3558, 0.1145, 0.8179], ["H", "1a", 0.3925, 0.3927, 0.0099], ["H", "1a", 0.3887, 0.1067, 0.9926], ["H", "1a", 0.3892, 0.6078, 0.7605], ["H", "1a", 0.4175, -0.0027, 0.5359], ["H", "1a", 0.4298, 0.7876, 0.2469], ["H", "1a", 0.4393, 0.926, 0.1617], ["H", "1a", 0.4266, 0.6255, 0.9425], ["H", "1a", 0.4864, 0.1697, 0.4982], ["H", "1a", 0.4939, 0.3636, 0.7791], ["H", "1a", 0.5321, 0.7392, 0.6384], ["H", "1a", 0.5765, 0.8967, 0.9504], ["H", "1a", 0.6064, 0.4821, 0.6253], ["H", "1a", 0.6158, 0.9542, 0.7591], ["H", "1a", 0.6976, 0.4955, 0.9382], ["H", "1a", 0.7027, 0.8784, 0.5324], ["H", "1a", 0.7208, 0.5901, 0.502], ["H", "1a", 0.7446, 0.8179, 0.0438], ["H", "1a", 0.7387, 0.184, 0.0543], ["H", "1a", 0.7416, 0.0839, 0.3324], ["H", "1a", 0.7838, 0.4047, 0.7093], ["H", "1a", 0.7757, 0.3797, 0.2007], ["H", "1a", 0.8054, 0.3005, 0.4482], ["H", "1a", 0.82, 0.1821, 0.6765], ["H", "1a", 0.8545, 0.1793, 0.8511], ["H", "1a", 0.9301, 0.7004, 0.4985], ["H", "1a", 0.9317, 0.3549, 0.101], ["H", "1a", 0.9193, 0.8374, 0.3402], ["H", "1a", 0.9533, 0.6847, 0.9135], ["H", "1a", 0.9295, 0.6941, 0.1726], ["H", "1a", 0.9512, 0.1751, 0.4942]], "relaxed_in": "r²SCAN+rVV10", "starting_structure": "a measured one from the Crystallography Open Database"}, "values": {"electron_mass_mₑ": 1.1, "electron_masses_by_direction_mₑ": {"at 16° from b": 0.78, "at 8° from a": 0.95, "normal to the ab plane": 2.8}, "electron_density_of_states_mass_mₑ": 1.2, "effective_density_of_conduction_states_at_300_K_per_cm3": 3.3e+19, "conduction_bottom_at": "Γ", "distance_to_the_next_conduction_band_eV": 0.74, "hole_mass_mₑ": "over 50", "hole_masses_by_direction_mₑ": {"at 14° from [111]": 27, "at 9° from [1−1−1]": "over 50", "at 12° from [01−1]": "over 50"}, "hole_density_of_states_mass_mₑ": 14, "effective_density_of_valence_states_at_300_K_per_cm3": 1.4e+21, "valence_top_at": "zone-boundary point k = (0, 0, 0.5)", "distance_to_the_next_valence_band_eV": 0.74}, "ground_state": {"method": "r²SCAN+rVV10", "program": "dft", "energy_above_hull_meV_per_atom": 118, "magnetic_order": "none"}, "notes_on_the_results": {"notes": ["Holes, whose edge lies at the zone-boundary point k = (0, 0, 0.5): 27.0 mₑ at 14° from [111], 65 at 9° from [1−1−1] and 460 at 12° from [01−1], with a harmonic mean of 55. Their density-of-states mass, with all bands and valleys, is 14.3 mₑ. At the edge's own wavevector, the next band lies 0.77 eV lower. Among the states within 0.1 eV of the edge, that vertical distance falls to about 0.74 eV.", "The remaining notes are on the crystal's structure and ground state.", "Its volume ends 5% smaller than in the measured structure from which it began. The calculation leaves out thermal and zero-point expansion."], "on_the_method": {"known_error": "We have no test on crystals of molecules or on bands as narrow as its holes', whose masses depend strongly on the functional, and whose real carriers often hop as small polarons."}}, "run_times": {"this_property": ["r²SCAN+rVV10 single point with band energies, 5 runs (71 atoms, 3×3×3 k-mesh): from 34 s (bands at 50 k-points) to 2.1 min (bands at 320 k-points) on 16 vCPUs (AMD EPYC), summing to 6.7 min.", "BoltzTraP2, band interpolation and Boltzmann transport (71 atoms, 2 bands, 499 irreducible k-points): 5 s on 4 vCPUs (AMD EPYC).", "Together these used 1.8 vCPU-hours."]}}